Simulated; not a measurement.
{"reaction": "BMe2(iPr) → BHMe2 + propene", "what": "β-Hydride elimination from iPr in isopropyldimethylborane, in the gas", "ligands": {"Me": "methyl", "iPr": "isopropyl"}, "about": "Each species is calculated as one uncharged molecule in vacuum, in its lowest form found, whatever its form in a real solid, liquid or vapour. Molecules are chosen to fill series, and some have never been made.", "series": ["β-Hydride elimination from iPr in MMe2(iPr), in the gas", "β-Hydride elimination from X in BMe2X, in the gas", "β-Hydride elimination from iPr in B(iPr)Z2, in the gas"], "method": {"program": "The DFT code, in Gaussian basis sets, with all electrons and scalar relativity (X2C).", "structures": "Shapes, conformers and spins were searched with the learned potential OrbMol-v2. The lowest few of each spin were then relaxed in PBE0-D3(BJ), which also gave the harmonic vibrations. That used x2c-TZVPPall on C and H, and the energies' basis on other atoms.", "energies": "Single points on those structures, each with a search for lower electronic states, in x2c-TZVPPall (quadruple zeta from K on) with added diffuse functions, and with no counterpoise correction. Open shells are unrestricted, and so is a singlet where that lowers it. Each species has the spin that is lowest in ωB97M-V, which is the main method. ωB97M(2) is a double hybrid.", "CCSD(T)": "On restricted Hartree–Fock orbitals, in x2c-TZVPPall, plus MP2's change on going to x2c-QZVPPall with added diffuse functions. Hf to Hg instead have cc-pwCVTZ-PP and cc-pwCVQZ-PP, with core potentials. The valence is correlated, with any shells just under it, and the rest is frozen. It isn't extrapolated to a complete basis.", "thermal_terms": "An ideal gas at 1 bar, of rigid rotors with PBE0-D3(BJ)'s unscaled harmonic vibrations. The entropy of modes under about 100 cm⁻¹ is damped by Grimme's formula. Only one conformer counts, so entropies and free energies of floppy molecules are rough. All the methods share these terms, and the spin–orbit shift.", "charges_and_bond_orders": "Intrinsic charges and spin populations come from the DFT code's own form of intrinsic atomic orbitals, and bond orders are Wiberg–Mayer indices in similar orbitals.", "spin_orbit_coupling": "Only degenerate radicals' first-order lowering is counted, from their PBE0 orbitals, or for a free atom from the DFT code's built-in PBE atom."}, "check_against_measurements": "This kind of step is unchecked, as the check had no such case. On 16 measured enthalpies of reductive elimination (of H2, CH4, SiH4 or a halogen, mostly from groups 13 and 14), ωB97M-V is off by a mean of 11 kJ/mol (3.7%), and passes the marks that were set beforehand.", "check_of_the_search": "Of 139 random reactions that were searched again, with 2.5 times the effort and other random starts, 0 of 263 species and 2 of 32 saddles came out over 4 kJ/mol lower. The largest fall in a barrier was 41 kJ/mol (13%). The reaction enthalpies moved by a mean of 0.1 kJ/mol (0.04%). That leaves out 1 whose repeat hadn't ended.", "products_less_reactants": {"enthalpy_at_298_K_kJ_per_mol": {"ωB97M-V": 121.4, "PBE0-D3(BJ)": 131.6, "r²SCAN-D4": 123.9, "ωB97M(2)": 122.3, "CCSD(T)": 118.5}, "agreement": "The 5 values agree on its sign. They span 13 kJ/mol, or 11% of ωB97M-V's.", "its_parts_kJ_per_mol": {"ωB97M-V electronic energy": 135.3, "spin–orbit shift": 0.0, "PBE0-D3(BJ) zero-point energy": -16.1, "heating to 298 K": 2.2}, "PBE0-D3(BJ)_entropy_at_298_K_J_per_mol_K": 166, "ωB97M-V_Gibbs_energy_at_1_bar_kJ_per_mol": {"298 K": 72, "500 K": 37, "700 K": 2}, "D3(BJ)_dispersion's_part_of_PBE0's_value_kJ_per_mol": 12.8}, "barrier": {"path": "One step, in the reactant's spin, in which a hydrogen moves from the ligand's β carbon to the centre, through a four-membered ring. No other mechanism was searched, and one may be faster.", "search": "It's the lowest found in 16 tries with the learned potential OrbMol-v2, refined in PBE0-D3(BJ). It was followed downhill to both sides in PBE0-D3(BJ) too.", "check_against_measurements": "A check on 9 measured activation energies (of β-hydride elimination from alkyls of B, Al and Ga, and of the decay of SiH4, Si2H6 and GeH4) missed its marks, as only 5 gave a saddle in PBE0. With ωB97M-V added for such saddles, 9 of the same cases give one, and ωB97M-V is off by a mean of 10 kJ/mol (6.3%), and most on Si2H6, whose saddle lies under its products. Its changes between like molecules are 83% off, and too few are clear for a verdict.", "from_the_separate_reactants_to_the_saddle_without_tunnelling": {"enthalpy_at_298_K_kJ_per_mol": {"ωB97M-V": 135.2, "PBE0-D3(BJ)": 129.0, "r²SCAN-D4": 126.0, "ωB97M(2)": 137.0, "CCSD(T)": 136.0}, "agreement": "The 5 values agree on its sign. They span 11 kJ/mol, or 8% of ωB97M-V's.", "its_parts_kJ_per_mol": {"ωB97M-V electronic energy": 141.2, "spin–orbit shift": 0.0, "PBE0-D3(BJ) zero-point energy": -2.5, "heating to 298 K": -3.5}, "PBE0-D3(BJ)_entropy_at_298_K_J_per_mol_K": -27, "ωB97M-V_Gibbs_energy_at_1_bar_kJ_per_mol": {"298 K": 143, "500 K": 147, "700 K": 152}, "D3(BJ)_dispersion's_part_of_PBE0's_value_kJ_per_mol": -1.5}, "saddle_in_PBE0-D3(BJ)": {"imaginary_wavenumber_cm⁻¹": 227, "breaking": [{"bond": "C–H", "length_Å": 1.863, "order": 0.11}, {"bond": "B–C", "length_Å": 1.891, "order": 0.47}], "forming": [{"bond": "B–H", "length_Å": 1.233, "order": 0.76}], "moving_hydrogen's_intrinsic_charge_e": 0.08, "centre's_intrinsic_charge_e": 0.01, "atoms_Å": "B 0.000 0.000 0.000; C -1.213 -0.536 0.905; H -1.403 0.106 1.772; H -0.979 -1.530 1.295; H -2.156 -0.629 0.357; C 1.438 0.254 0.662; H 2.201 0.597 -0.042; H 1.798 -0.693 1.074; H 1.412 0.966 1.492; C 0.328 2.822 -0.312; C -0.608 1.692 -0.587; C -0.470 0.816 -1.635; H -0.126 3.756 -0.654; H 1.279 2.697 -0.830; H 0.533 2.929 0.754; H -1.582 1.758 -0.118; H 0.171 -0.786 -0.934; H 0.394 0.868 -2.285; H -1.314 0.254 -2.009"}}, "rates": {"method": "Transition-state theory for this one path, with no tunnelling or recrossing. It's capped where the step or its reverse would outrun the collisions of hard spheres 5 Å across. It's the forward rate alone, in the high-pressure limit, so a small molecule at a reactor's pressure can be far slower, and a surface far faster. The rates aren't checked against measurements, and an error of 10 kJ/mol changes one 8-fold at 300 °C. The methods share their entropies, whose error can be tenfold too, and isn't in the spread.", "200 °C": {"log10_of_the_rate_per_s": {"ωB97M-V": -3.2, "PBE0-D3(BJ)": -2.5, "r²SCAN-D4": -2.2, "ωB97M(2)": -3.4, "CCSD(T)": -3.3}, "spread_across_methods_in_powers_of_ten": 1.2, "in_ωB97M-V": {"set_by": "the saddle", "ΔH_kJ_per_mol": 134, "log10_of_the_prefactor_of_exp(−ΔH/RT)_per_s": 11.6}}, "300 °C": {"log10_of_the_rate_per_s": {"ωB97M-V": -0.5, "PBE0-D3(BJ)": 0.1, "r²SCAN-D4": 0.3, "ωB97M(2)": -0.7, "CCSD(T)": -0.6}, "spread_across_methods_in_powers_of_ten": 1.0, "in_ωB97M-V": {"set_by": "the saddle", "ΔH_kJ_per_mol": 133, "log10_of_the_prefactor_of_exp(−ΔH/RT)_per_s": 11.6}}, "400 °C": {"log10_of_the_rate_per_s": {"ωB97M-V": 1.4, "PBE0-D3(BJ)": 1.9, "r²SCAN-D4": 2.1, "ωB97M(2)": 1.3, "CCSD(T)": 1.4}, "spread_across_methods_in_powers_of_ten": 0.9, "in_ωB97M-V": {"set_by": "the saddle", "ΔH_kJ_per_mol": 133, "log10_of_the_prefactor_of_exp(−ΔH/RT)_per_s": 11.7}}}, "species": [{"species": "BMe2(iPr)", "name": "isopropyldimethylborane", "formula": "C5H13B", "spin": "singlet", "starts_relaxed": {"by the learned potential": 24, "by DFT, until clearly higher": 2}, "in_PBE0-D3(BJ)": {"bonds_to_the_centre": [{"ligand": "Me", "count": 2, "distances_Å": {"B–C": 1.567}, "bond_order": 1.03, "relaxed_force_constant_N_per_m": 364, "ligand's_intrinsic_charge_e": -0.13}, {"ligand": "iPr", "count": 1, "distances_Å": {"B–C": 1.578}, "bond_order": 0.97, "relaxed_force_constant_N_per_m": 347, "ligand's_intrinsic_charge_e": -0.13}], "angles_degrees": {"C–B–C": [119, 120]}, "centre's_charge_e": {"intrinsic": 0.39, "Bader": 1.99}, "dipole_moment_D": 0.09, "highest_filled_level_eV": -7.8, "orbital_gap_eV": 7.53, "zero_point_energy_kJ_per_mol": 446.9, "entropy_at_298_K_J_per_mol_K": 387, "strongest_harmonic_infrared_bands_[cm⁻¹,km/mol]": [[1327, 116], [3031, 66], [3097, 64], [3110, 59], [3123, 61]], "atoms_Å": "B 0.000 0.000 0.000; C -0.167 -1.000 1.195; H -0.253 -2.007 0.763; H -1.050 -0.838 1.816; H 0.720 -1.040 1.833; C 1.332 0.022 -0.828; H 1.123 -0.304 -1.855; H 1.714 1.043 -0.934; H 2.130 -0.607 -0.431; C -1.046 2.150 0.667; C -1.173 0.998 -0.345; C -1.204 1.542 -1.767; H -0.106 2.693 0.529; H -1.858 2.869 0.535; H -1.078 1.797 1.700; H -2.127 0.498 -0.135; H -0.282 2.079 -2.006; H -2.033 2.241 -1.908; H -1.316 0.744 -2.505"}}, {"species": "BHMe2", "name": "dimethylborane", "formula": "C2H7B", "spin": "singlet", "starts_relaxed": {"by the learned potential": 16, "by DFT, until clearly higher": 1}, "in_PBE0-D3(BJ)": {"bonds_to_the_centre": [{"ligand": "H", "count": 1, "distances_Å": {"B–H": 1.204}, "bond_order": 0.96, "relaxed_force_constant_N_per_m": 354, "ligand's_intrinsic_charge_e": 0.0}, {"ligand": "Me", "count": 2, "distances_Å": {"B–C": 1.557}, "bond_order": 1.06, "relaxed_force_constant_N_per_m": 380, "ligand's_intrinsic_charge_e": -0.13}], "angles_degrees": {"C–B–C": [123], "C–B–H": [118]}, "centre's_charge_e": {"intrinsic": 0.25, "Bader": 1.98}, "dipole_moment_D": 0.44, "highest_filled_level_eV": -8.64, "orbital_gap_eV": 8.03, "zero_point_energy_kJ_per_mol": 221.5, "entropy_at_298_K_J_per_mol_K": 289, "strongest_harmonic_infrared_bands_[cm⁻¹,km/mol]": [[982, 35], [1219, 42], [1331, 179], [2558, 161], [3132, 37]], "atoms_Å": "B 0.000 0.000 0.000; H 0.677 -0.490 -0.867; C 0.039 -0.641 1.418; H 0.971 -0.278 1.878; H 0.131 -1.729 1.409; H -0.776 -0.343 2.082; C -0.872 1.241 -0.353; H -1.757 0.836 -0.868; H -1.240 1.805 0.506; H -0.407 1.918 -1.073"}}, {"species": "propene", "name": "propene", "formula": "C3H6", "smiles": "C=CC", "spin": "singlet"}], "run_times": ["search over shapes, conformers and spins, with the learned potential OrbMol-v2, 3 runs (9 to 19 atoms): 18 to 60 s each on 4 vCPUs (AMD EPYC).", "PBE0-D3(BJ) relaxations and vibrations, in the DFT code (19 atoms): 72 s on 8 vCPUs (AMD EPYC).", "single points in four functionals, with PBE0's charges and bond orders, in the DFT code, 2 runs (19 atoms): 68 to 84 s each on 8 vCPUs (AMD EPYC).", "PBE0-D3(BJ) relaxations and vibrations, in the DFT code, 2 runs (9 to 10 atoms): 12 s each on 4 vCPUs (AMD EPYC).", "single points in four functionals, with PBE0's charges and bond orders, in the DFT code, 2 runs (9 to 10 atoms): 27 s each on 4 vCPUs (AMD EPYC).", "CCSD(T) in a triple-zeta basis, and MP2 in a quadruple-zeta one, in the DFT code, 2 runs (19 atoms): 144 to 161 s each on 16 vCPUs (AMD EPYC).", "CCSD(T) in a triple-zeta basis, and MP2 in a quadruple-zeta one, in the DFT code, 2 runs (9 to 10 atoms): 7 to 8 s each on 8 vCPUs (AMD EPYC).", "search for the saddle point, with the learned potential OrbMol-v2 (19 atoms): 192 s on 4 vCPUs (AMD EPYC).", "PBE0-D3(BJ) saddle search and vibrations, in the DFT code (19 atoms): 194 s on 8 vCPUs (AMD EPYC)."]}